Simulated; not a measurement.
{"formula": "Bi3VO7", "space_group": "P-1", "property": "spin–orbit splittings at the band edges", "method": {"name": "r²SCAN with spin–orbit coupling", "program": "dft", "known_error": "In our tests on 11 semiconductors with no atom heavier than tellurium, r²SCAN's split-off energies were typically 5% under the measured ones (in Carrier and Wei, arXiv:cond-mat/0403409), while its gaps are usually too narrow, and its spin splittings have had only one test against measurement (Sakano et al., arXiv:1205.3005)."}, "notes": ["The bands, and so the gap, were made self-consistent with spin–orbit coupling, with no atom moved.", "The crystal has an inversion, which with time reversal keeps every level twofold, so no band's spins are split.", "Coordinates of k are in the reciprocal axes of the conventional cell.", "The remaining notes are on the crystal's structure and ground state.", "Another structure of this formula is level with the crystal within the error of learned potentials' estimate, and it wasn't calculated. The estimate rests on a structure that a learned potential relaxed, and DFT didn't.", "With spin–orbit coupling a gap in r²SCAN is usually too narrow, so it needn't be nearer the real one than the gap without."], "caution": "The crystal's structure or ground state is in some doubt; see the notes after the results.", "structure": {"cell": {"a": 5.735, "b": 8.55, "c": 14.206, "alpha": 81.47, "beta": 86.57, "gamma": 88.27}, "sites": [["Bi", "2i", 0.1842, 0.0118, 0.3929], ["Bi", "2i", 0.1896, 0.2445, 0.1292], ["Bi", "2i", 0.248, 0.6114, 0.3097], ["Bi", "2i", 0.257, 0.8641, 0.0445], ["Bi", "2i", 0.2928, 0.7343, 0.6562], ["Bi", "2i", 0.3324, 0.0754, 0.7865], ["V", "2i", 0.2414, 0.4605, 0.8669], ["V", "2i", 0.2605, 0.3115, 0.5488], ["O", "2i", 0.0199, 0.0531, 0.0838], ["O", "2i", -0.0064, 0.8292, 0.7334], ["O", "2i", 0.0136, 0.2346, 0.617], ["O", "2i", 0.0311, 0.4176, 0.7942], ["O", "2i", 0.1389, 0.6215, 0.9189], ["O", "2i", 0.1736, 0.9266, 0.5559], ["O", "2i", 0.2414, 0.5051, 0.5368], ["O", "2i", 0.302, 0.2478, 0.4371], ["O", "2i", 0.3038, 0.2974, 0.9461], ["O", "2i", 0.3223, 0.8178, 0.2139], ["O", "2i", 0.5134, 0.4859, 0.2046], ["O", "2i", 0.5098, 0.117, 0.2714], ["O", "2i", 0.5114, 0.7535, 0.3804], ["O", "2i", 0.4876, 0.9645, 0.915]], "relaxed_in": "r²SCAN", "starting_structure": "a calculated one from the Open Quantum Materials Database"}, "values": {"r²SCAN_gap_without_the_coupling_eV": 2.94, "r²SCAN_gap_with_the_coupling_eV": 2.82, "valence_top_at": "near k = (0.19, 0.44, 0.17)", "conduction_bottom_at": "near k = (0.33, 0.42, −0.17)", "valence_spin_splitting_meV": 0, "valence_spin_splitting_coefficient_α_eV_Å": 0, "conduction_spin_splitting_meV": 0, "conduction_spin_splitting_coefficient_α_eV_Å": 0}, "ground_state": {"method": "r²SCAN", "program": "dft", "energy_above_hull_meV_per_atom": 0, "magnetic_order": "none"}, "notes_on_the_results": {"notes": ["Without the coupling, neither edge is a threefold level that lies clear of the other bands, so no split-off energy is given.", "The remaining notes are on the crystal's structure and ground state.", "The ground state's band edges weren't searched for again with spin–orbit coupling, so its gap with that may be too wide.", "Without spin–orbit coupling, a wide gap in r²SCAN of an oxide of Bi is typically within about 10% of the measured edge of absorption."]}, "run_times": {"this_property": ["r²SCAN+SOC single point with band energies (44 atoms, 16 k-points, with a search for the band edges over many further k-points): 75 s on 16 vCPUs (AMD EPYC)."]}}